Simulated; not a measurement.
{"formula": "TiS", "space_group": "I4_1md", "property": "electric field gradients and quadrupole couplings", "method": {"name": "r²SCAN", "program": "dft", "known_error": "In our tests on 74 crystals, 83 quadrupole couplings of various elements lay typically 10% from the measured ones, and within 25% four times in five, though small ones can be far off."}, "notes": ["The gradients are for atoms at rest. Vzz is the tensor's principal value of largest size. A coupling is the size of eQVzz/h, for the isotope's tabulated quadrupole moment Q (Stone, IAEA, INDC(NDS)-0833, 2021)."], "caution": "Some of these results are doubtful; see the notes after them.", "values": {"sites": {"Ti": {"Vzz_1e21_V_per_m2": 0.96, "asymmetry": 0.21, "Vzz_axis": "at right angles to c", "isotope": "49Ti", "quadrupole_coupling_size_MHz": 5.76, "highest_NQR_line_MHz": 1.23}, "S": {"Vzz_1e21_V_per_m2": 1.07, "asymmetry": 0.8, "isotope": "33S", "quadrupole_coupling_size_MHz": 1.8, "highest_NQR_line_MHz": 0.994}}}, "structure": {"cell": {"a": 3.23, "c": 11.348}, "sites": [["Ti", "4a", 0, 0, 0], ["S", "4a", 0, 0, 0.416]], "relaxed_in": "r²SCAN", "starting_structure": "a calculated one from the Alexandria database"}, "ground_state": {"method": "r²SCAN", "program": "dft", "energy_above_hull_meV_per_atom": 9, "magnetic_order": "none"}, "notes_on_the_results": {"notes": ["At S, a coarser mesh of k-points may change the gradient by up to a quarter, or by 0.04 × 10²¹ V/m² where it is small.", "Where the asymmetry is near 1, Vzz's sign and axis say little.", "The remaining notes are on the crystal's structure and ground state.", "The crystal lies 9 meV per atom above another structure of this formula, one from the Materials Project in space group P-6m2.", "The ground state's bands, in r²SCAN, touch or overlap only slightly, and that functional can close a real gap."]}, "run_times": {"this_property": ["r²SCAN single point with electric field gradients (4 atoms, 18,000 k-points): 25 s on 16 vCPUs (AMD EPYC).", "r²SCAN single point with electric field gradients (4 atoms, 6,561 k-points): 17 s on 4 vCPUs (AMD EPYC).", "Together these used 7.8 vCPU-minutes."]}}